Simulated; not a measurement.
{"formula": "Cr3FeB2", "space_group": "Fmm2", "property": "magnetic moments under pressure", "method": {"name": "r²SCAN, from cells of slightly less and more volume with the shape and atoms relaxed, at 0 K", "program": "dft", "known_error": "In our tests of r²SCAN on three strongly magnetic metals, the net moment's fall with pressure was within 12% of the measured one in two of them, but three times too small in YFe₂, and in 29 crystals whose d ln m/d ln V was 1 or more, another meta-GGA found no magnetic order in half, and typically differed by a factor of two in the rest."}, "notes": ["The remaining notes are on the crystal's structure and ground state.", "r²SCAN puts the magnetic metals Cr, Fe and Co too low in energy beside many of their compounds, so one that has been made can seem unstable, most of all where that element is among its competing phases.", "r²SCAN can give a metal moments that are too large, or that the real one lacks, and can choose the wrong order."], "values": {"log_moment_slope_with_log_volume": 4.81, "hydrostatic_bulk_modulus_GPa": 249}, "structure": {"cell": {"a": 4.229, "b": 7.195, "c": 7.239}, "sites": [["Cr", "4a", 0, 0, 0], ["Cr", "8c", 0, 0.1614, 0.3334], ["Fe", "4a", 0, 0, 0.6661], ["B", "8b", 0.25, 0.25, 0.0838]], "relaxed_in": "r²SCAN", "starting_structure": "a calculated one from the Open Quantum Materials Database"}, "ground_state": {"method": "r²SCAN", "program": "dft", "energy_above_hull_meV_per_atom": 98, "magnetic_order": "ferrimagnetic"}, "notes_on_the_results": {"notes": ["With 2% less and more volume (steps of 0.02 in ln V), and the shape and atoms relaxed, in the same magnetic order, the pressure changes by +5.24 and −4.72 GPa, which is a bulk modulus of 249 GPa. Each 1% of volume changes a by 0.37%, b by 0.34% and c by 0.29%.", "The integral of the spin density's size, which is 0.64 μB per atom, changes by −9.56% when squeezed and by +9.66% when stretched, so d ln m/d ln V is 4.81. The net moment changes by −0.018 and +0.012 μB per formula unit."]}, "run_times": {"this_property": ["r²SCAN relaxation in a fixed cell, 6 runs (6 atoms, 12×12×12 k-mesh, spin-polarised): from 21 s (2 steps) to 36 s (4 steps) on 16 vCPUs (AMD EPYC), summing to 2.6 min."]}}